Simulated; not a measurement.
{"formula": "AmTeO5", "space_group": "P-1", "property": "electric field gradients and quadrupole couplings", "method": {"name": "r²SCAN", "program": "dft", "known_error": "In our tests on 74 crystals, none a known magnet or with a U, 83 quadrupole couplings lay typically 10% from the measured ones, but small ones can be far off, and in four salts with nearly degenerate d orbitals Fe's Mössbauer splittings were mostly 1.6 to 3 times too large."}, "notes": ["The gradients are for atoms at rest. Vzz is the tensor's principal value of largest size. A coupling is the size of eQVzz/h, for the isotope's tabulated quadrupole moment Q (Stone, IAEA, INDC(NDS)-0833, 2021). A site's number counts its element's sites in the structure's order.", "Spin–orbit coupling is left out, which can move the gradients at and beside Am and Te. In our tests it moved some heavy elements' by next to nothing, and Bi's in Bi₂Se₃ by over half.", "The gradients are those of the magnetic state, whose order, uneven filling of the orbitals or slight distortion can give a site a gradient or an asymmetry that the structure's symmetry forbids. Where it makes a site's atoms differ, the largest is given. An NQR line leaves out the hyperfine field of that order, which would split it.", "The remaining notes are on the crystal's structure and ground state.", "Nearly all the compounds of Am from which the hull is built are copies of like elements' compounds, so a missing competing phase is likelier than usual.", "A partly filled 5f shell has several states in r²SCAN, and a calculation can end in one that is up to 0.1 eV per atom above the lowest, with another gap and another ranking of the magnetic orders. An order of the 5f electrons can distort a crystal far more here than it really does: in our tests it strained a cubic one by 3.5%. In our tests against measurement, r²SCAN bound trivalent americium too weakly, by about 0.8 eV for each Am atom, and tetravalent by 0.4. So it can make americium divalent where it really isn't.", "r²SCAN puts the filled 5f levels of americium too high and the empty ones too low, so the real gap may be much wider than r²SCAN's, as it was by 1.5 to 2 eV in our tests of three dioxides.", "r²SCAN can choose the wrong magnetic order, or give one to a crystal that really has none."], "caution": "Some of these results are doubtful; see the notes after them.", "structure": {"cell": {"a": 5.358, "b": 5.48, "c": 7.61, "alpha": 69.11, "beta": 69.84, "gamma": 72.71}, "sites": [["Am", "2i", 0.4651, 0.5302, 0.2483], ["Te", "1a", 0, 0, 0], ["Te", "1b", 0, 0, 0.5], ["O", "2i", 0.0578, 0.9081, 0.2596], ["O", "2i", 0.2602, 0.6757, 0.9906], ["O", "2i", 0.2696, 0.6807, 0.5448], ["O", "2i", 0.2762, 0.1993, 0.3697], ["O", "2i", 0.2886, 0.1831, 0.8889]], "relaxed_in": "r²SCAN", "starting_structure": "a guess, made by putting other elements into another crystal's structure, with its cell estimated from like compounds, by learned potentials and a fit to DFT's volumes"}, "values": {"sites": {"Am": {"Vzz_1e21_V_per_m2": null}, "Te1": {"Vzz_1e21_V_per_m2": 18.8, "asymmetry": 0.35}, "Te2": {"Vzz_1e21_V_per_m2": 18.0, "asymmetry": 0.43}, "O1": {"Vzz_1e21_V_per_m2": 13.7, "asymmetry": 0.68, "Vzz_axis": "along c", "isotope": "17O", "quadrupole_coupling_size_MHz": 8.45, "highest_NQR_line_MHz": 2.36}, "O2": {"Vzz_1e21_V_per_m2": 11.1, "asymmetry": 0.63, "Vzz_axis": "towards a neighbouring Te", "isotope": "17O", "quadrupole_coupling_size_MHz": 6.86, "highest_NQR_line_MHz": 1.93}, "O3": {"Vzz_1e21_V_per_m2": 11.9, "asymmetry": 0.39, "Vzz_axis": "towards a neighbouring Te", "isotope": "17O", "quadrupole_coupling_size_MHz": 7.38, "highest_NQR_line_MHz": 2.15}, "O4": {"Vzz_1e21_V_per_m2": 12.8, "asymmetry": 0.21, "Vzz_axis": "towards a neighbouring Te", "isotope": "17O", "quadrupole_coupling_size_MHz": 7.91, "highest_NQR_line_MHz": 2.35}, "O5": {"Vzz_1e21_V_per_m2": 14.0, "asymmetry": 0.04, "Vzz_axis": "along its bonds to Am and Te", "isotope": "17O", "quadrupole_coupling_size_MHz": 8.69, "highest_NQR_line_MHz": 2.61}}}, "ground_state": {"method": "r²SCAN", "program": "dft", "energy_above_hull_meV_per_atom": 17, "magnetic_order": "antiferromagnetic", "kind_of_order_is_decided_in_this_method": false}, "notes_on_the_results": {"notes": ["In 10²¹ V/m², Vzz comes out as +23.7 (asymmetry 0.82) at Am. That isn't given as a value, since the f shell may be partly filled, and this calculation can't be relied on for which of its orbitals are filled.", "By Löwdin's projections, O1's p orbital along the axis of Vzz holds 1.46 electrons, and the two across it 1.80 each on average; O4's p orbital along the axis of Vzz holds 1.43 electrons, and the two across it 1.75 each on average; O5's p orbital along the axis of Vzz holds 1.41 electrons, and the two across it 1.76 each on average. These counts move charge from anions to cations, so they compare only between sites with like neighbours, and to about 0.03 electron. In our tests such counts followed large changes of a gradient, but not always those of about 10%.", "Where the asymmetry is near 1, Vzz's sign and axis say little.", "The remaining notes are on the crystal's structure and ground state.", "The crystal's relaxation began in space group C2/c with 14 atoms in the primitive cell, and didn't keep that symmetry.", "The ground state's moments on americium are the spins alone, without the orbital moments that spin–orbit coupling brings. The real moments on americium, and their order, may be quite different, or they may vanish."]}, "run_times": {"this_property": ["r²SCAN single point with electric field gradients (28 atoms, 120 k-points, spin-polarised): 55 s on 16 vCPUs (AMD EPYC).", "r²SCAN single point (28 atoms, 120 k-points, spin-polarised): 67 s on 16 vCPUs (AMD EPYC).", "Together these used 33 vCPU-minutes."]}}